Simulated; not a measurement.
{"formula": "Ba4SiI4", "space_group": "C2/m", "property": "spin–orbit splittings at the band edges", "method": {"name": "r²SCAN with spin–orbit coupling", "program": "dft", "known_error": "In our tests on 11 semiconductors with no atom heavier than tellurium, r²SCAN's split-off energies were typically 5% under the measured ones (in Carrier and Wei, arXiv:cond-mat/0403409), while its gaps are usually too narrow, and its spin splittings have had only one test against measurement (Sakano et al., arXiv:1205.3005)."}, "notes": ["The bands, and so the gap, were made self-consistent with spin–orbit coupling, with no atom moved.", "The crystal has an inversion, which with time reversal keeps every level twofold, so no band's spins are split.", "Coordinates of k are in the reciprocal axes of the conventional cell."], "caution": "The crystal's structure or ground state is in some doubt; see the notes after the results.", "values": {"r²SCAN_gap_without_the_coupling_eV": 0.51, "r²SCAN_gap_with_the_coupling_eV": 0.51, "valence_top_at": "Γ", "conduction_bottom_at": "zone-boundary point k = (1, 0, 0)", "valence_spin_splitting_meV": 0, "valence_spin_splitting_coefficient_α_eV_Å": 0, "conduction_spin_splitting_meV": 0, "conduction_spin_splitting_coefficient_α_eV_Å": 0}, "structure": {"cell": {"a": 16.61, "b": 4.934, "c": 11.663, "beta": 118.39}, "sites": [["Ba", "4i", 0.1801, 0, 0.2778], ["Ba", "4i", 0.4177, 0, 0.1007], ["Si", "2a", 0, 0, 0], ["I", "4i", 0.2021, 0, 0.8029], ["I", "4i", 0.3916, 0, 0.5779]], "relaxed_in": "r²SCAN+rVV10", "starting_structure": "a calculated one from the Alexandria database"}, "ground_state": {"method": "r²SCAN+rVV10", "program": "dft", "energy_above_hull_meV_per_atom": 18, "magnetic_order": "none"}, "notes_on_the_results": {"notes": ["Without the coupling, neither edge is a threefold level that lies clear of the other bands, so no split-off energy is given.", "The remaining notes are on the crystal's structure and ground state.", "In r²SCAN+rVV10, a gap as narrow as this crystal's is often half the real one, or less."]}, "run_times": {"this_property": ["r²SCAN single point, 2 runs (9 atoms): 10 s (24 k-points) and 26 s (108 k-points) on 4 vCPUs (Intel Xeon).", "r²SCAN single point with band energies (9 atoms, 54 k-points, bands at 106 k-points): 24 s on 16 vCPUs (Intel Xeon).", "r²SCAN single point with band energies (9 atoms, 54 k-points, bands at 10 k-points): 20 s on 4 vCPUs (Intel Xeon).", "r²SCAN+SOC single point with band energies (9 atoms, 48 k-points, with a search for the band edges over many further k-points): 35 s on 16 vCPUs (Intel Xeon).", "Together these used 19 vCPU-minutes."]}}